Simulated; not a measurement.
{"formula": "MnAlGe", "space_group": "Cm", "property": "magnetic moments under pressure", "method": {"name": "r²SCAN, from cells of slightly less and more volume with the shape and atoms relaxed, at 0 K", "program": "dft", "known_error": "In our tests of r²SCAN on three strongly magnetic metals, the net moment's fall with pressure was within 12% of the measured one in two of them, but three times too small in YFe₂, and in 29 crystals whose d ln m/d ln V was 1 or more, another meta-GGA found no magnetic order in half, and typically differed by a factor of two in the rest."}, "notes": ["r²SCAN can give V, Cr or Mn moments that are too large, or that the real metal lacks, and may then make it far too soft. In one test, on ten metals in which a third or more of the atoms were of those elements and had at least 1 μB, three bulk moduli were 24 to 43% below the measured ones, and the rest within 18%.", "The remaining notes are on the crystal's structure and ground state.", "The crystal's structure is within 0.1 Å of space group Imm2.", "r²SCAN can give a metal moments that are too large, or that the real one lacks, and can choose the wrong order."], "caution": "The crystal's structure or ground state is in some doubt; see the notes after the results.", "structure": {"cell": {"a": 8.858, "b": 3.008, "c": 3.466, "beta": 112.6}, "sites": [["Mn", "2a", 0, 0, 0], ["Al", "2a", 0.3338, 0, 0.3321], ["Ge", "2a", 0.659, 0, 0.6604]], "relaxed_in": "r²SCAN", "starting_structure": "a guess, made by putting other elements into another crystal's structure, and relaxing or resizing it with learned potentials"}, "values": {"log_moment_slope_with_log_volume": 1.69, "hydrostatic_bulk_modulus_GPa": 81.5}, "ground_state": {"method": "r²SCAN", "program": "dft", "energy_above_hull_meV_per_atom": 146, "magnetic_order": "antiferromagnetic"}, "notes_on_the_results": {"notes": ["With 2% less and more volume (steps of 0.02 in ln V), and the shape and atoms relaxed, in the same magnetic order, the pressure changes by +1.72 and −1.54 GPa, which is a bulk modulus of 81.5 GPa. Each 1% of volume changes a by 0.35%, b by 0.19% and c by 0.42%, and the angles too.", "The integral of the spin density's size, which is 1.12 μB per atom, changes by −3.43% when squeezed and by +3.32% when stretched, so d ln m/d ln V is 1.69.", "The remaining notes are on the crystal's structure and ground state.", "The crystal's relaxation began in space group I4mm with 3 atoms in the primitive cell, and didn't keep that symmetry.", "Another structure of this formula, a measured one (COD 9008318) in space group P4/nmm, lies 126 meV per atom below the crystal."]}, "run_times": {"this_property": ["r²SCAN relaxation in a fixed cell, 9 runs (6 atoms, 1,152 k-points, spin-polarised): from 12 s (1 step) to 34 s (2 steps) on 16 vCPUs, summing to 3.9 min."]}}